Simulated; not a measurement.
{"formula": "C12H8N2O7S", "space_group": "Cc", "property": "electric field gradients and quadrupole couplings", "method": {"name": "r²SCAN+rVV10", "program": "dft", "known_error": "In our tests on 74 crystals, 83 quadrupole couplings of various elements lay typically 10% from the measured ones, and within 25% four times in five, though small ones can be far off."}, "notes": ["The gradients are for atoms at rest. Vzz is the tensor's principal value of largest size. A coupling is the size of eQVzz/h, for the isotope's tabulated quadrupole moment Q (Stone, IAEA, INDC(NDS)-0833, 2021). A site's number counts its element's sites in the structure's order.", "Our tests had no ²H, and no ¹⁴N in a molecule. Where water or a CH₃, NH₃ or NH₄ group turns, a measured coupling is an average, and can be far smaller.", "The remaining notes are on the crystal's structure and ground state.", "In a crystal of molecules, the gap in r²SCAN+rVV10 was typically 35 to 45% narrower than by G₀W₀ in our tests."], "caution": "Some of these results are doubtful; see the notes after them.", "structure": {"cell": {"a": 7.862, "b": 8.682, "c": 18.387, "beta": 94.72}, "sites": [["C", "4a", 0, 0.0315, 0], ["C", "4a", 0.0098, 0.4356, 0.3205], ["C", "4a", 0.1027, 0.3163, 0.0534], ["C", "4a", 0.119, 0.2437, 0.2445], ["C", "4a", 0.1332, 0.0374, 0.0542], ["C", "4a", 0.1482, 0.3697, 0.2902], ["C", "4a", 0.1829, 0.1823, 0.0799], ["C", "4a", 0.3194, 0.2493, 0.7556], ["C", "4a", 0.3487, 0.1271, 0.8036], ["C", "4a", 0.4159, 0.3374, 0.4726], ["C", "4a", 0.4574, 0.3151, 0.7254], ["C", "4a", 0.4686, 0.1946, 0.4997], ["H", "4a", 0.0265, 0.4671, 0.8572], ["H", "4a", 0.1443, 0.4274, 0.0747], ["H", "4a", 0.1941, 0.0668, 0.5753], ["H", "4a", 0.1919, 0.2937, 0.7434], ["H", "4a", 0.2767, 0.4118, 0.3033], ["H", "4a", 0.3119, 0.3474, 0.4307], ["H", "4a", 0.4062, 0.0913, 0.4782], ["H", "4a", 0.4415, 0.4145, 0.6902], ["O", "4a", 0.0225, 0.2337, 0.4948], ["O", "4a", 0.0642, 0.1274, 0.8249], ["O", "4a", 0.2251, 0.0492, 0.3771], ["O", "4a", 0.2571, 0.1594, 0.2224], ["O", "4a", 0.3254, 0.3767, 0.924], ["O", "4a", 0.4035, 0.3564, 0.1528], ["O", "4a", 0.469, 0.0769, 0.1462], ["N", "4a", 0.2032, 0.0644, 0.8376], ["N", "4a", 0.446, 0.3806, 0.9706], ["S", "4a", 0.3486, 0.1993, 0.1496]], "relaxed_in": "r²SCAN+rVV10", "starting_structure": "a measured one from the Crystallography Open Database"}, "values": {"sites": {"C1": {"Vzz_1e21_V_per_m2": -2.94, "asymmetry": 0.67}, "C2": {"Vzz_1e21_V_per_m2": 3.23, "asymmetry": 0.24}, "C3": {"Vzz_1e21_V_per_m2": 3.83, "asymmetry": 0.27}, "C4": {"Vzz_1e21_V_per_m2": -4.1, "asymmetry": 0.64}, "C5": {"Vzz_1e21_V_per_m2": 3.35, "asymmetry": 0.27}, "C6": {"Vzz_1e21_V_per_m2": 2.8, "asymmetry": 0.24}, "C7": {"Vzz_1e21_V_per_m2": -2.07, "asymmetry": 0.23}, "C8": {"Vzz_1e21_V_per_m2": 3.35, "asymmetry": 0.23}, "C9": {"Vzz_1e21_V_per_m2": -3.01, "asymmetry": 0.74}, "C10": {"Vzz_1e21_V_per_m2": 3.89, "asymmetry": 0.27}, "C11": {"Vzz_1e21_V_per_m2": 2.9, "asymmetry": 0.24}, "C12": {"Vzz_1e21_V_per_m2": 3.18, "asymmetry": 0.14}, "H1": {"Vzz_1e21_V_per_m2": 2.85, "asymmetry": 0.04, "isotope": "2H", "quadrupole_coupling_size_MHz": 0.197, "highest_NQR_line_MHz": 0.15}, "H2": {"Vzz_1e21_V_per_m2": 2.81, "asymmetry": 0.05, "isotope": "2H", "quadrupole_coupling_size_MHz": 0.195, "highest_NQR_line_MHz": 0.148}, "H3": {"Vzz_1e21_V_per_m2": 2.84, "asymmetry": 0.04, "isotope": "2H", "quadrupole_coupling_size_MHz": 0.196, "highest_NQR_line_MHz": 0.149}, "H4": {"Vzz_1e21_V_per_m2": 2.87, "asymmetry": 0.03, "isotope": "2H", "quadrupole_coupling_size_MHz": 0.198, "highest_NQR_line_MHz": 0.15}, "H5": {"Vzz_1e21_V_per_m2": 2.78, "asymmetry": 0.05, "isotope": "2H", "quadrupole_coupling_size_MHz": 0.192, "highest_NQR_line_MHz": 0.146}, "H6": {"Vzz_1e21_V_per_m2": 2.87, "asymmetry": 0.03, "isotope": "2H", "quadrupole_coupling_size_MHz": 0.198, "highest_NQR_line_MHz": 0.15}, "H7": {"Vzz_1e21_V_per_m2": 2.83, "asymmetry": 0.04, "isotope": "2H", "quadrupole_coupling_size_MHz": 0.196, "highest_NQR_line_MHz": 0.149}, "H8": {"Vzz_1e21_V_per_m2": 2.8, "asymmetry": 0.07, "isotope": "2H", "quadrupole_coupling_size_MHz": 0.193, "highest_NQR_line_MHz": 0.148}, "O1": {"Vzz_1e21_V_per_m2": -22.3, "asymmetry": 0.65, "isotope": "17O", "quadrupole_coupling_size_MHz": 13.8, "highest_NQR_line_MHz": 3.87}, "O2": {"Vzz_1e21_V_per_m2": -22.3, "asymmetry": 0.65, "isotope": "17O", "quadrupole_coupling_size_MHz": 13.8, "highest_NQR_line_MHz": 3.86}, "O3": {"Vzz_1e21_V_per_m2": -22.1, "asymmetry": 0.68, "isotope": "17O", "quadrupole_coupling_size_MHz": 13.7, "highest_NQR_line_MHz": 3.82}, "O4": {"Vzz_1e21_V_per_m2": 17.1, "asymmetry": 0.91, "isotope": "17O", "quadrupole_coupling_size_MHz": 10.6, "highest_NQR_line_MHz": 2.83}, "O5": {"Vzz_1e21_V_per_m2": -22.3, "asymmetry": 0.63, "isotope": "17O", "quadrupole_coupling_size_MHz": 13.8, "highest_NQR_line_MHz": 3.89}, "O6": {"Vzz_1e21_V_per_m2": 11.2, "asymmetry": 0.13, "isotope": "17O", "quadrupole_coupling_size_MHz": 6.93, "highest_NQR_line_MHz": 2.07}, "O7": {"Vzz_1e21_V_per_m2": 11.6, "asymmetry": 0.03, "isotope": "17O", "quadrupole_coupling_size_MHz": 7.18, "highest_NQR_line_MHz": 2.15}, "N1": {"Vzz_1e21_V_per_m2": -2.54, "asymmetry": 0.12, "Vzz_axis": "at 61° to its shortest bond (to O)", "isotope": "14N", "quadrupole_coupling_size_MHz": 1.26, "highest_NQR_line_MHz": 0.979}, "N2": {"Vzz_1e21_V_per_m2": -2.27, "asymmetry": 0.08, "Vzz_axis": "at 62° to its shortest bond (to O)", "isotope": "14N", "quadrupole_coupling_size_MHz": 1.12, "highest_NQR_line_MHz": 0.862}, "S": {"Vzz_1e21_V_per_m2": 8.31, "asymmetry": 0.09, "isotope": "33S", "quadrupole_coupling_size_MHz": 13.9, "highest_NQR_line_MHz": 6.98}}}, "ground_state": {"method": "r²SCAN+rVV10", "program": "dft", "energy_above_hull_meV_per_atom": 466, "magnetic_order": "none"}, "notes_on_the_results": {"notes": ["By Löwdin's projections, N1's p orbital along the axis of Vzz holds 1.13 electrons, and the two across it 1.06 each on average; N2's p orbital along the axis of Vzz holds 1.13 electrons, and the two across it 1.06 each on average. These counts move charge from anions to cations, so they compare only between sites with like neighbours, and to about 0.03 electron. In our tests an imbalance of under 0.2 electron followed the gradient poorly.", "Where the asymmetry is near 1, Vzz's sign and axis say little."]}, "run_times": {"this_property": ["r²SCAN+rVV10 single point with electric field gradients (60 atoms, 72 k-points): 28 s on 16 vCPUs (AMD EPYC).", "r²SCAN+rVV10 single point (60 atoms, 72 k-points): 44 s on 16 vCPUs (Intel Xeon).", "Together these used 19 vCPU-minutes."]}}